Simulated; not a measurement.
{"formula": "Cu4BrCl5", "space_group": "Pmmn", "property": "band gap", "method": {"name": "HSE06, without phonons or spin–orbit coupling", "program": "dft", "known_error": "In our tests on 44 magnetic insulators of 3d metals, HSE06 missed the measured gap, mostly an edge of absorption, by 0.7 eV on average, and was usually too wide."}, "notes": ["The least direct gap is taken within one spin.", "HSE06's band edges were sought on its k-mesh, at points where the ground state's bands lie at or near their edges, and where its own levels pointed to a narrower gap. So a place that symmetry doesn't fix is usually taken from those bands, and is only rough.", "Coordinates of k are in the reciprocal axes of the conventional cell.", "The remaining notes are on the crystal's structure and ground state.", "r²SCAN binds monovalent Cu in halides too weakly against divalent Cu and the metal, by 0.3 to 0.5 eV for each Cu atom in our tests against measurement. So it makes the real CuCl, CuBr and CuI unstable, and halides with less Cu too stable.", "r²SCAN can choose the wrong magnetic order, or give one to a crystal that really has none."], "values": {"band_gap_eV": 0.3, "gap_type": "indirect", "valence_top_at": "Γ", "conduction_bottom_at": "near k = (0.35, 0.06, 0.5)", "least_direct_gap_eV": 0.39, "least_direct_gap_at": "Γ", "sizes_of_the_largest_moments_within_atomic_spheres_μB": {"Cu": 0.56, "Cl": 0.12}}, "structure": {"origin_choice": 2, "cell": {"a": 7.004, "b": 10.353, "c": 5.876}, "sites": [["Cu", "4e", 0.25, 0.0106, 0.0102], ["Cu", "4f", 0.5207, 0.25, 0.5247], ["Br", "2a", 0.25, 0.25, 0.2748], ["Cl", "2b", 0.25, 0.75, 0.7385], ["Cl", "8g", 0.0015, 0.5791, 0.2247]], "relaxed_in": "r²SCAN", "starting_structure": "a calculated one from the Alexandria database"}, "ground_state": {"method": "r²SCAN", "program": "dft", "energy_above_hull_meV_per_atom": 16, "band_gap_eV": 0.1, "magnetic_order": "ferromagnetic"}, "notes_on_the_results": {"notes": ["Both edges belong to the minority spin."]}, "run_times": {"this_property": ["HSE06 single point with band energies, 3 runs (20 atoms, 18 k-points, spin-polarised): from 1.7 min to 2.5 min (both of those: bands at 14 k-points) on 16 vCPUs (Intel Xeon), summing to 6.1 min.", "PBEsol+U single point, 2 runs (20 atoms, 8 k-points, spin-polarised): 18 to 30 s each on 4 vCPUs (Intel Xeon).", "PBEsol+U search for the lowest filling of the orbitals (20 atoms, 8 k-points, spin-polarised, light settings): 4.4 min on 4 vCPUs (Intel Xeon).", "Together these used 2.0 vCPU-hours."]}}